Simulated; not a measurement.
{"formula": "CuNiV4O12", "space_group": "C2", "property": "band gap", "method": {"name": "HSE06, without phonons or spin–orbit coupling", "program": "dft", "known_error": "In our tests on 44 magnetic insulators of 3d metals, HSE06 missed the measured gap, mostly an edge of absorption, by 0.7 eV on average, and was usually too wide."}, "notes": ["The least direct gap is taken within one spin.", "HSE06's band edges were sought on its k-mesh, at points where the ground state's bands lie at or near their edges, and where its own levels pointed to a narrower gap. So a place that symmetry doesn't fix is usually taken from those bands, and is only rough.", "Excitations within a partly filled d shell can absorb light far below this gap.", "Coordinates of k are in the reciprocal axes of the conventional cell.", "The remaining notes are on the crystal's structure and ground state.", "r²SCAN binds monovalent Cu in oxides too weakly against divalent Cu and the metal, by about 0.1 eV for each Cu atom in our test against measurement. So it makes Cu₂O unstable against CuO and Cu, though the real one is stable.", "r²SCAN+U can choose the wrong magnetic order, or give one to a crystal that really has none."], "caution": "The crystal's structure or ground state is in some doubt; see the notes after the results.", "structure": {"cell": {"a": 9.76, "b": 8.753, "c": 5.822, "beta": 109.39}, "sites": [["Cu", "2a", 0, -0.0021, 0], ["Ni", "2b", 0, 0.8363, 0.5], ["V", "4c", 0.1996, 0.5063, 0.4835], ["V", "4c", 0.205, 0.3229, 0.9915], ["O", "4c", 0.1103, 0.8376, 0.8924], ["O", "4c", 0.1203, 0.003, 0.4215], ["O", "4c", 0.1353, 0.4249, 0.1873], ["O", "4c", 0.1418, 0.4008, 0.6975], ["O", "4c", 0.1438, 0.6842, 0.4718], ["O", "4c", 0.1474, 0.1444, 0.9829]], "relaxed_in": "r²SCAN+U (U = 2.4 eV on Ni and 1 eV on V)", "starting_structure": "a calculated one from the Materials Project"}, "values": {"band_gap_eV": 3.36, "gap_type": "between opposite spins", "valence_top_at": "near k = (0, 0.33, 0.5)", "conduction_bottom_at": "Γ", "least_direct_gap_eV": 3.38, "least_direct_gap_at": "Γ", "sizes_of_the_largest_moments_within_atomic_spheres_μB": {"Ni": 1.7, "Cu": 0.78}}, "ground_state": {"method": "r²SCAN+U", "program": "dft", "energy_above_hull_meV_per_atom": 10, "band_gap_eV": 1.12, "magnetic_order": "ferromagnetic", "kind_of_order_is_decided_in_this_method": false}, "notes_on_the_results": {"notes": ["The valence top is in the majority spin, and the conduction bottom in the other.", "The remaining notes are on the crystal's structure and ground state.", "The magnetic order is undecided, since the lowest states are too close to rank with confidence."]}, "run_times": {"this_property": ["HSE06 single point with band energies (18 atoms, 36 k-points, bands at 4 k-points, spin-polarised): 83 s on 16 vCPUs (AMD EPYC)."]}}